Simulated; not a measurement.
{"formula": "RbCa2PuCl8", "space_group": "P2/m", "property": "relaxed structure and formation energy", "method": {"name": "r²SCAN+rVV10", "program": "dft", "known_error": "On compounds of Pa to Cm in our tests, with or without rVV10, it missed over 50 measured formation enthalpies by 0.07 to 0.08 eV per atom and 147 volumes by 2.2% on average."}, "notes": ["A learned potential took the relaxation's first steps, and DFT finished it. No distortion of lower symmetry was looked for, except any that an order of spins or orbitals brings, so the crystal may be unstable against one.", "The values with spin–orbit coupling rest on a further run, with no atom moved and the spins started along c. All the others leave it out. With Pa to Cm we haven't tested the coupling's effect on the formation energy against measurement, and it can differ much between functionals and between programs.", "The hull is built from a list of measured and predicted phases of these elements, in the same method. Most of those were relaxed by a learned potential and then loosely by DFT, which in a few left the potential's cell as it was.", "In our tests the cohesive energies of Th to Cm missed by up to 1 eV per atom.", "The density takes Pu's mass number as 244.", "A label such as Cl1 counts that element's sites, in the structure's order.", "The formation energy is relative to bcc Rb, fcc Ca, distorted δ-Pu (not its usual form, antiferromagnetic in r²SCAN+rVV10, unlike the real metal) and Cl₂ molecules.", "Our list of phases has no other structure of this formula, so none was compared.", "A partly filled 5f shell has several states in r²SCAN, and a calculation can end in one that is up to 0.1 eV per atom above the lowest, with another gap and another ranking of the magnetic orders.", "The moments on plutonium are the spins alone, without the orbital moment, which opposes the spin and is usually as large or larger. The real moments on plutonium, and their order, may be quite different, or they may vanish. With five 5f electrons plutonium's real moment is about 1 μB at most, and with six it is zero, so a larger spin here doesn't mean a larger real moment.", "Plutonium has no stable isotope, so this crystal is radioactive.", "With spin–orbit coupling a gap in r²SCAN+rVV10 is usually too narrow, so it needn't be nearer the real one than the gap without.", "r²SCAN+rVV10 can choose the wrong magnetic order, or give one to a crystal that really has none."], "caution": "Some of these results are doubtful; see the notes after them.", "values": {"formation_energy_eV_per_atom": -2.566, "energy_above_hull_meV_per_atom": 80, "cohesive_energy_eV_per_atom": 4.19, "band_gap_eV": 0.98, "gap_is_direct": false, "least_direct_gap_eV": 1.0, "density_g_per_cm3": 3.18, "volume_Å3_per_atom": 30.2, "magnetic_order": "ferromagnetic", "kind_of_order_is_decided_in_this_method": false, "net_moment_μB_per_formula_unit": 5.0, "formation_energy_with_spin_orbit_eV_per_atom": -2.556, "band_gap_with_spin_orbit_eV": 0.85, "dimensions_of_bonding": 3, "is_polar": false, "nearest_neighbours_Å": {"Ca–Cl": 2.7, "Pu–Cl": 2.7, "Rb–Cl": 3.09}, "neighbours": {"Rb": "6 Cl (2 at 3.09 and 4 at 3.14 Å) [RbCl₆ octahedron, angles 77 to 103°]", "Ca": "6 Cl (2 at 2.70, 2 at 2.73 and 2 at 2.87 Å) [CaCl₆ octahedron, angles 77 to 102°]", "Pu": "6 Cl (4 at 2.70 and 2 at 2.81 Å) [PuCl₆ octahedron, angles 85 to 95°]", "Cl1": "2 Ca at 2.70 Å (103° apart) and 1 Rb at 3.09 Å", "Cl2": "1 Pu at 2.81 Å and 2 Ca at 2.87 Å", "Cl3": "1 Pu at 2.70 Å, 1 Ca at 2.73 Å and 1 Rb at 3.14 Å"}, "lowest_mixture_of_other_formulas": [{"formula": "CaCl2", "space_group": "Pbca", "share_of_atoms": 0.5, "formation_energy_eV_per_atom": -2.808, "structure_is_by_analogy": true}, {"formula": "Rb2PuCl5", "space_group": "Pnma", "share_of_atoms": 0.333, "formation_energy_eV_per_atom": -2.468, "structure_is_from": "the Materials Project"}, {"formula": "PuCl3", "space_group": "P6_3/m", "share_of_atoms": 0.167, "formation_energy_eV_per_atom": -2.514, "structure_is_from": "the Materials Project"}], "energy_above_that_mixture_meV_per_atom": 80}, "structure": {"cell": {"a": 6.455, "b": 8.621, "c": 6.512, "beta": 90.68}, "sites": [["Rb", "1a", 0, 0, 0], ["Ca", "2l", 0.5, 0.246, 0.5], ["Pu", "1b", 0, 0.5, 0], ["Cl", "2m", 0.2668, 0, 0.6098], ["Cl", "2n", 0.2606, 0.5, 0.657], ["Cl", "4o", 0.2621, 0.285, 0.1549]], "relaxed_in": "r²SCAN+rVV10", "before_relaxation": {"source": "a calculated one from the Alexandria database", "space_group": "P2/m", "cell": {"a": 6.58, "b": 8.754, "c": 6.696, "beta": 90.59}, "sites": [["Rb", "1a", 0, 0, 0], ["Ca", "2l", 0.5, 0.2464, 0.5], ["Pu", "1b", 0, 0.5, 0], ["Cl", "2m", 0.2836, 0, 0.6276], ["Cl", "2n", 0.2727, 0.5, 0.6766], ["Cl", "4o", 0.2437, 0.2878, 0.1738]]}}, "notes_on_the_results": {"notes": ["Through its 6 Cl, Ca shares edges with 2 Ca, and corners with 4 Pu. Through its 6 Cl, Pu shares corners with 8 Ca. That count leaves out Rb.", "The CaCl₂ in the mixture lies 10 meV per atom below a measured form, which is in space group Pnnm (COD 1011280).", "The magnetic order is undecided, since the orders that were compared may have ended in different structures or states.", "The band gap is indirect, from the zone-boundary point k = (0, 0.5, 0) to the zone-boundary point k = (0.5, 0, 0). Both edges of the gap belong to the majority spin. The least direct gap within one spin lies at the zone-boundary point k = (0.5, 0, 0). r²SCAN puts the filled 5f levels of plutonium too high and the empty ones too low, so the real gap may be much wider than r²SCAN's, as it was by 1.5 to 2 eV in our tests of three dioxides. Here k is in the reciprocal axes of the conventional cell."]}, "run_times": {"relaxation_and_ground_state": ["The learned potential PET-OMat, first guess at the structure, which DFT may not use (12 atoms): 11 s on 4 vCPUs (AMD EPYC).", "r²SCAN+rVV10 single point (12 atoms, 36 k-points, spin-polarised): 2.5 min on 4 vCPUs (Intel Xeon).", "r²SCAN+rVV10 single point, 20 runs (spin-polarised): from 25 s (12 atoms, 72 k-points, light settings) to 5.3 min (48 atoms, 18 k-points, light settings) on 16 vCPUs, summing to 33 min.", "r²SCAN+rVV10 relaxation, 3 runs (spin-polarised): from 1.9 min (12 atoms, 60 k-points, 2 steps) to 3.7 min (24 atoms, 60 k-points, 5 steps) on 16 vCPUs (Intel Xeon), summing to 9.1 min.", "r²SCAN+rVV10 relaxation (24 atoms, 60 k-points, spin-polarised, 5 steps): 6.2 min on 32 vCPUs (Intel Xeon).", "r²SCAN+rVV10 single point with band energies, 3 runs (12 atoms, spin-polarised): from 43 s (36 k-points, bands at 15 k-points) to 84 s (120 k-points, bands at 129 k-points) on 16 vCPUs, summing to 3.0 min.", "r²SCAN+rVV10+SOC single point with band energies, 2 runs (12 atoms, 36 k-points): 4.1 min (bands at 15 k-points) and 7.4 min (with a search for the band edges over many further k-points) on 16 vCPUs (Intel Xeon).", "Together these used 18 vCPU-hours."]}}